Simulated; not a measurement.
{"formula": "BaV2Cl6", "space_group": "P-31m", "property": "magnetic ground state among collinear orders", "method": {"name": "r²SCAN+U+rVV10 (U = 1 eV on V)", "program": "dft", "known_error": "On oxides and halides with a U in our tests, it told rightly whether a magnet has a net moment or is an antiferromagnet in 158 of 184, missed measured ordered moments by 0.3 μB on average, and gave an order to 10 of 11 that really have none. Its competing phases and elements may have used any of our builds. Put on one zero, their energies agreed within 0.13 meV per atom in nine of ten, but about one magnetic run in fifty ended in another state."}, "notes": ["The moments are spins alone, and a site's is that within a sphere whose radius is about 0.4 of its atom's shortest bond.", "In our tests on five chlorides and bromides, the gap in r²SCAN with a U was up to 1.5 eV too narrow."], "caution": "Some of these results are doubtful; see the notes after them.", "values": {"magnetic_order": "ferromagnetic", "kind_of_order_is_decided_in_this_method": false, "net_moment_μB_per_formula_unit": 6.0, "magnetisation_T": 0.29, "site_moments_μB": {"V": 2.51}, "list_of_orders": [{"order": "spins opposed in none of the V–V pairs at 3.75 Å and all at 6.60 Å", "energy_meV_per_magnetic_atom": -0.1}, {"order": "parallel spins", "energy_meV_per_magnetic_atom": 0}, {"order": "spins opposed in 1/3 of the V–V pairs at 3.75 Å and none at 6.60 Å", "energy_meV_per_magnetic_atom": 0.5}, {"order": "spins opposed in 1/3 of the V–V pairs at 3.75 Å and all at 6.60 Å", "energy_meV_per_magnetic_atom": 0.6}, {"order": "spins opposed in all of the V–V pairs at 3.75 Å and all at 6.60 Å", "energy_meV_per_magnetic_atom": 1.7}]}, "structure": {"cell": {"a": 6.496, "c": 6.604}, "sites": [["Ba", "1a", 0, 0, 0], ["V", "2d", "1/3", "2/3", 0.5], ["Cl", "6k", 0.37, 0, 0.2854]], "relaxed_in": "r²SCAN+U+rVV10 (U = 1 eV on V)", "starting_structure": "a calculated one from the Alexandria database"}, "ground_state": {"method": "r²SCAN+U+rVV10", "program": "dft", "energy_above_hull_meV_per_atom": 55}, "notes_on_the_results": {"notes": ["By their coarse meshes of k-points, the list's energies can be several meV off.", "The magnetic order is undecided, since the lowest states are too close to rank with confidence. One of them has opposed spins and no net moment, and the values are for another.", "No state is clearly lower than this one, of those found from ten collinear starts. The list's distances and energies, per V, are from rougher runs with fewer k-points, on the structure relaxed from parallel spins. With the full k-points, and relaxed only where that promised a gain, the best other state lies 0.1 meV per V lower. That is so slight that parallel spins are shown by convention. The gap depends on the order: in r²SCAN+U+rVV10 and on the same k-points, another state, with opposed spins and no net moment, has a gap that is 0.14 eV wider. In the rougher runs, an opposed order at +1.7 meV per V has a gap in r²SCAN+U+rVV10 that is 0.23 eV wider than parallel spins'. The list leaves out further states, from +1.3 up."]}}